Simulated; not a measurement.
{"material": "GaN with Ti on 18.8% of the cation sites and compensating vacancies on 6.25% of the cation sites, stress-free", "series": ["Wurtzites with 9 Ti on cation sites and 3 cation vacancies, in a cell of 48 formula units, stress-free: the host changes", "GaN with 9 X on cation sites and 3 cation vacancies, in a cell of 48 formula units, stress-free: the element X changes", "GaN with 3n Ti on cation sites and n cation vacancies, in a cell of 48 formula units, stress-free: the number n changes"], "method": "Plane-wave PAW DFT in our DFT code, with static nuclei, in a neutral periodic cell of 48 formula units, Ga36Ti9N48. Structures were searched with the learned potential PET-MAD, which also proposed the steps, and relaxed on r²SCAN+rVV10's forces at the k-point (¼, ¼, ¼). Values in r²SCAN, PBEsol and LDA are each relaxed again in that functional, on its own lattice, and HSE06's are single points on the r²SCAN+rVV10 structures. Energies, gaps and charges are taken on four k-points that include Γ, after a search for lower electronic states, which also tries spin in the main method, and in the others if the gap is narrow. A gap is between the last filled and the first empty level there, a defect's included. The smooth cutoff is centred at 570 eV, or 510 eV in HSE06. The cell's size and c/a are free, and it keeps its hexagonal or cubic shape. The cations are in one fixed quasi-random arrangement. Coordinations are Hoppe's effective ones, with their weighted bond lengths. PET-MAD tried each compensating vacancy or guest anion on each site in turn, separately in each stress-free phase. The layered structure is the wurtzite's own cell, relaxed with each column's mean buckling held at zero, so it needn't be a minimum. Rock salt and zinc blende have a quasi-random arrangement of their own. Two cells' levels are lined up by the mean electrostatic potential at their N atoms. There is no vibrational, surface or interface energy.", "known_errors": ["The checks against measurements give mean differences, for r²SCAN+rVV10 unless another method is named. Our marks were set beforehand. A value's is in brackets, and changes between compositions or stresses have to be within 50% of their size, with 80% going the right way.", "The lattice constant a, against AlScN and GaScN films: 0.8% off on 13 values (mark 1%); the changes are 31% off; 9 of 9 go the right way. This met our marks.", "The ratio c/a, against AlScN, AlBN, GaScN and ZnMgO films: 0.9% off on 20 values (mark 1.5%); the changes are 33% off; 12 of 12 go the right way. This met our marks.", "The HSE06 gap, against AlScN, AlBN, AlYN and ZnMgO films: 12% off on 13 values (mark 10%); the changes are 39% off; 7 of 8 go the right way. This missed our marks.", "The dopant's share past which rock salt is lower than wurtzite, against where it first appears in films: 33% off on 4 values (mark 25%). This missed our marks. It's 49% against 35 to 40% in AlScN, 37% against 58% in ZnMgO, and 19% against 30% in AlCrN.", "Other dopants weren't checked, nor the effects of vacancies or strain.", "VASP's r²SCAN+rVV10 differs by 1% on 7 energies (of 339 meV per formula unit on average).", "In undoped crystals, on 33 energies (of 350 meV per formula unit on average), the differences from the RPA are 3% for r²SCAN+rVV10, 5% for r²SCAN, 9% for PBEsol, 6% for LDA and 4% for HSE06.", "A doped cell's stress-free phases are searched twice, the second time harder. So a lower form may remain.", "Another quasi-random arrangement of the dopants changed 36 energies between phases by 5% on average, and 27 meV per formula unit at most."], "energy_over_the_wurtzite_phase_meV_per_formula_unit": {"layered hexagonal (held flat)": {"r²SCAN+rVV10": 272.8, "r²SCAN": 284.2, "PBEsol": 257.1, "LDA": 260.6, "HSE06": 286.2, "methods_agree_on_the_sign": "yes"}, "rock salt": {"r²SCAN+rVV10": 480.3, "r²SCAN": 535.1, "PBEsol": 454.1, "LDA": 449.2, "HSE06": 548.4, "methods_agree_on_the_sign": "yes"}, "zinc blende": {"r²SCAN+rVV10": 32.1, "r²SCAN": 32.7, "PBEsol": 27.9, "LDA": 27.0, "HSE06": 38.6, "methods_agree_on_the_sign": "yes"}}, "lowest_of_these": {"r²SCAN+rVV10": "wurtzite", "r²SCAN": "wurtzite", "PBEsol": "wurtzite", "LDA": "wurtzite", "HSE06": "wurtzite"}, "changes": {"from": "GaN, stress-free", "the layered hexagonal (held flat) phase's energy over the wurtzite phase's, in meV per formula unit": {"r²SCAN+rVV10": -217.4, "r²SCAN": -211.2, "PBEsol": -211.0, "LDA": -226.4, "HSE06": -203.5, "methods_agree_on_the_sign": "yes"}, "the rock salt phase's energy over the wurtzite phase's, in meV per formula unit": {"r²SCAN+rVV10": -411.0, "r²SCAN": -412.0, "PBEsol": -406.4, "LDA": -431.4, "HSE06": -406.7, "methods_agree_on_the_sign": "yes"}, "the zinc blende phase's energy over the wurtzite phase's, in meV per formula unit": {"r²SCAN+rVV10": 18.4, "r²SCAN": 18.7, "PBEsol": 16.3, "LDA": 16.2, "HSE06": 19.7, "methods_agree_on_the_sign": "yes"}, "the wurtzite phase's gap, in eV": {"r²SCAN+rVV10": -0.22, "r²SCAN": -0.22, "PBEsol": -0.17, "LDA": -0.28, "HSE06": -0.22, "methods_agree_on_the_sign": "yes"}, "the wurtzite phase's last filled and first empty levels, in eV": {"HSE06": [0.52, 0.3]}}, "phases": {"wurtzite": {"search": "PET-MAD relaxed 211 starts, of which 208 kept this phase, and r²SCAN+rVV10 refined 10.", "r²SCAN+rVV10": {"a_A": 3.211, "c_A": 5.145, "c_over_a": 1.603, "mean_u": 0.3815, "least_and_most_buckling_of_a_column_A": [0.26, 0.68], "volume_per_cation_site_A3": 22.97, "by_element": {"Ga": {"coordination": 4.0, "bond_A": 1.943, "bader_charge_e": 1.67}, "Ti": {"coordination": 3.8, "bond_A": 1.912, "bader_charge_e": 2.03}, "N": {"coordination": 3.7, "bond_A": 1.936, "bader_charge_e": -1.64}}}, "r²SCAN": {"a_A": 3.218, "c_A": 5.158}, "PBEsol": {"a_A": 3.214, "c_A": 5.153}, "LDA": {"a_A": 3.185, "c_A": 5.108}, "gap_eV": {"r²SCAN+rVV10": 2.15, "r²SCAN": 2.14, "PBEsol": 1.72, "LDA": 1.85, "HSE06": 3.04}, "lowest_sites_found": [{"what": "cation vacancy", "bonded_sites": ["N", "N", "N", "N"], "nearest_dopant_A": 3.2, "nearest_vacancy_A": 5.5}, {"what": "cation vacancy", "bonded_sites": ["N", "N", "N", "N"], "nearest_dopant_A": 3.2, "nearest_vacancy_A": 5.5}, {"what": "cation vacancy", "bonded_sites": ["N", "N", "N", "N"], "nearest_dopant_A": 3.2, "nearest_vacancy_A": 5.5}]}, "layered hexagonal (held flat)": {"r²SCAN+rVV10": {"a_A": 3.339, "c_A": 4.548, "c_over_a": 1.362, "mean_u": 0.5, "least_and_most_buckling_of_a_column_A": [0.0, 0.0], "volume_per_cation_site_A3": 21.95, "by_element": {"Ga": {"coordination": 3.9, "bond_A": 1.963, "bader_charge_e": 1.71}, "Ti": {"coordination": 4.1, "bond_A": 1.952, "bader_charge_e": 2.07}, "N": {"coordination": 3.7, "bond_A": 1.961, "bader_charge_e": -1.67}}}, "r²SCAN": {"a_A": 3.342, "c_A": 4.575}, "PBEsol": {"a_A": 3.343, "c_A": 4.554}, "LDA": {"a_A": 3.315, "c_A": 4.507}, "gap_eV": {"r²SCAN+rVV10": 1.97, "r²SCAN": 1.97, "PBEsol": 1.63, "LDA": 1.65, "HSE06": 2.82}, "last_filled_and_first_empty_levels'_shifts_from_the_wurtzite_phase_eV": {"HSE06": [0.01, -0.21]}}, "rock salt": {"search": "PET-MAD relaxed 211 starts, of which 211 kept this phase, and r²SCAN+rVV10 refined 6.", "r²SCAN+rVV10": {"a_A": 4.22, "volume_per_cation_site_A3": 18.79, "by_element": {"Ga": {"coordination": 5.7, "bond_A": 2.09, "bader_charge_e": 1.75}, "Ti": {"coordination": 5.4, "bond_A": 2.056, "bader_charge_e": 2.09}, "N": {"coordination": 5.4, "bond_A": 2.086, "bader_charge_e": -1.7}}}, "r²SCAN": {"a_A": 4.23}, "PBEsol": {"a_A": 4.226}, "LDA": {"a_A": 4.189}, "gap_eV": {"r²SCAN+rVV10": 1.58, "r²SCAN": 1.6, "PBEsol": 1.3, "LDA": 1.27, "HSE06": 2.38}, "last_filled_and_first_empty_levels'_shifts_from_the_wurtzite_phase_eV": {"HSE06": [-0.3, -0.96]}, "lowest_sites_found": [{"what": "cation vacancy", "bonded_sites": ["N", "N", "N", "N", "N", "N"], "nearest_dopant_A": 3.0, "nearest_vacancy_A": 3.0}, {"what": "cation vacancy", "bonded_sites": ["N", "N", "N", "N", "N", "N"], "nearest_dopant_A": 3.0, "nearest_vacancy_A": 3.0}, {"what": "cation vacancy", "bonded_sites": ["N", "N", "N", "N", "N", "N"], "nearest_dopant_A": 3.0, "nearest_vacancy_A": 3.0}]}, "zinc blende": {"search": "PET-MAD relaxed 211 starts, of which 211 kept this phase, and r²SCAN+rVV10 refined 3.", "r²SCAN+rVV10": {"a_A": 4.512, "volume_per_cation_site_A3": 22.97, "by_element": {"Ga": {"coordination": 4.0, "bond_A": 1.944, "bader_charge_e": 1.65}, "Ti": {"coordination": 3.8, "bond_A": 1.908, "bader_charge_e": 2.02}, "N": {"coordination": 3.7, "bond_A": 1.936, "bader_charge_e": -1.62}}}, "r²SCAN": {"a_A": 4.523}, "PBEsol": {"a_A": 4.518}, "LDA": {"a_A": 4.477}, "gap_eV": {"r²SCAN+rVV10": 1.8, "r²SCAN": 1.81, "PBEsol": 1.45, "LDA": 1.49, "HSE06": 2.65}, "last_filled_and_first_empty_levels'_shifts_from_the_wurtzite_phase_eV": {"HSE06": [0.11, -0.28]}, "lowest_sites_found": [{"what": "cation vacancy", "bonded_sites": ["N", "N", "N", "N"], "nearest_dopant_A": 3.2, "nearest_vacancy_A": 4.5}, {"what": "cation vacancy", "bonded_sites": ["N", "N", "N", "N"], "nearest_dopant_A": 3.2, "nearest_vacancy_A": 4.5}, {"what": "cation vacancy", "bonded_sites": ["N", "N", "N", "N"], "nearest_dopant_A": 3.2, "nearest_vacancy_A": 5.5}]}}, "r²SCAN+rVV10_structure_of_the_wurtzite_phase": {"cell_A": [[9.632, 0.0, 0.0], [0.0, 11.122, 0.0], [0.0, 0.0, 10.291]], "fractional_positions": {"Ga": "0.9981 0.0012 0.0051; 0.1653 0.2556 0.0014; 0.0017 0.1653 0.2526; 0.1652 0.4157 0.2513; 0.9981 0.0003 0.5013; 0.1647 0.2481 0.5023; 0.0005 0.1677 0.7530; 0.1653 0.4162 0.7561; 0.0060 0.4976 0.9976; 0.1654 0.7469 0.9968; 0.9997 0.6675 0.2507; 0.1663 0.9178 0.2481; 0.9951 0.4988 0.5017; 0.1616 0.7504 0.5003; 0.9963 0.6642 0.7500; 0.1626 0.9176 0.7526; 0.4983 0.2556 0.0006; 0.3336 0.1677 0.2484; 0.5018 0.4150 0.2570; 0.5036 0.2459 0.5015; 0.3325 0.1679 0.7519; 0.4991 0.7465 0.9978; 0.5043 0.7562 0.4971; 0.5024 0.9175 0.7482; 0.8359 0.2522 0.0005; 0.6655 0.1646 0.2499; 0.6684 0.0006 0.5004; 0.8338 0.2509 0.5004; 0.6704 0.1664 0.7521; 0.8320 0.4176 0.7524; 0.6628 0.4982 0.9956; 0.8344 0.7475 0.9995; 0.8319 0.9178 0.2526; 0.8310 0.7490 0.4990; 0.6690 0.6634 0.7487; 0.8348 0.9152 0.7497", "Ti": "0.3311 0.0004 0.0020; 0.3339 0.9987 0.4991; 0.5049 0.4175 0.7451; 0.3339 0.6689 0.2501; 0.3356 0.4974 0.4817; 0.3331 0.6684 0.7462; 0.6703 0.0004 0.0022; 0.8358 0.4157 0.2502; 0.6641 0.6693 0.2494", "N": "0.9992 0.9991 0.1932; 0.1657 0.2518 0.1921; 0.0008 0.1638 0.4416; 0.1631 0.4131 0.4445; 0.9995 0.0005 0.6909; 0.1675 0.2486 0.6904; 0.9990 0.1642 0.9422; 0.1575 0.4111 0.9369; 0.0014 0.5023 0.1901; 0.1645 0.7505 0.1876; 0.9991 0.6659 0.4396; 0.1649 0.9152 0.4395; 0.9986 0.4998 0.6892; 0.1628 0.7517 0.6894; 0.9994 0.6659 0.9390; 0.1627 0.9177 0.9416; 0.3152 0.0093 0.1777; 0.5003 0.2504 0.1900; 0.3328 0.1637 0.4403; 0.4855 0.4049 0.4437; 0.3311 0.9995 0.6928; 0.5022 0.2441 0.6909; 0.3331 0.1664 0.9414; 0.5141 0.4082 0.9253; 0.3328 0.5043 0.2335; 0.4979 0.7317 0.1828; 0.3340 0.6755 0.4427; 0.4961 0.9246 0.4635; 0.3303 0.5015 0.6802; 0.5023 0.7503 0.6899; 0.3318 0.6870 0.9218; 0.5017 0.9174 0.9413; 0.6842 0.0079 0.1780; 0.8354 0.2499 0.1910; 0.6691 0.1655 0.4393; 0.8507 0.4066 0.4258; 0.6701 0.0003 0.6932; 0.8347 0.2505 0.6907; 0.6683 0.1661 0.9422; 0.8343 0.4178 0.9442; 0.6656 0.4976 0.1910; 0.8352 0.7512 0.1889; 0.6652 0.6863 0.4262; 0.8344 0.9174 0.4414; 0.6656 0.4988 0.7038; 0.8331 0.7498 0.6887; 0.6678 0.6675 0.9405; 0.8354 0.9144 0.9401"}}, "run_times": ["one phase's search with PET-MAD, and its r²SCAN+rVV10 relaxations in our DFT code, 6 runs (93 atoms): 354 to 1,368 s each on 8 vCPUs (AMD EPYC).", "one route's r²SCAN+rVV10 relaxations and elastic bands in our DFT code, with starts and steps from PET-MAD (93 atoms): 923 s on 8 vCPUs (AMD EPYC).", "r²SCAN+rVV10 single points in our DFT code, with a search for lower electronic states and Bader charges (93 atoms): 499 s on 16 vCPUs (AMD EPYC).", "the phases, bands and saddle relaxed again in r²SCAN, in our DFT code, with steps from PET-MAD (93 atoms): 717 s on 8 vCPUs (AMD EPYC).", "r²SCAN single points in our DFT code, with a search for lower electronic states (93 atoms): 297 s on 16 vCPUs (AMD EPYC).", "the phases, bands and saddle relaxed again in PBEsol, in our DFT code, with steps from PET-MAD (93 atoms): 480 s on 8 vCPUs (AMD EPYC).", "PBEsol single points in our DFT code, with a search for lower electronic states (93 atoms): 57 s on 16 vCPUs (AMD EPYC).", "the phases, bands and saddle relaxed again in LDA, in our DFT code, with steps from PET-MAD (93 atoms): 522 s on 8 vCPUs (AMD EPYC).", "LDA single points in our DFT code, with a search for lower electronic states (93 atoms): 73 s on 16 vCPUs (AMD EPYC).", "HSE06 single points in our DFT code, with a search for lower electronic states (93 atoms): 52 s on one H200."]}